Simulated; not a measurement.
{"formula": "Zr3SnO4F6", "space_group": "Fm-3m", "property": "dielectric response", "method": {"name": "r²SCAN perturbation theory, at 0 K", "program": "dft"}, "notes": ["The indices and the reflectance, at normal incidence, hold well below the gap and above the vibrations, and the polarisability is by Clausius and Mossotti's relation.", "Tensors have x along a and y in the plane of a and b, and a Born tensor is that of the atom at its site's listed position, with a row for each direction of the field.", "The listed frequencies are harmonic, at Γ and transverse, with each degenerate set given once, and a negative one is imaginary. Stability away from Γ wasn't calculated.", "The values leave out spin–orbit coupling.", "The remaining notes are on the crystal's structure and ground state.", "The gap in r²SCAN is typically 20 to 30% too narrow, by our tests."], "structure": {"cell": {"a": 10.917}, "sites": [["Zr", "24e", 0.2764, 0, 0], ["Sn", "8c", 0.25, 0.25, 0.25], ["O", "32f", 0.3831, 0.3831, 0.3831], ["F", "48h", 0, 0.1639, 0.1639]], "relaxed_in": "r²SCAN", "starting_structure": "a guess, made by putting other elements into another crystal's structure, and relaxing or resizing it with learned potentials"}, "values": {"static_permittivity": null, "electronic_permittivity": 4.22, "ionic_permittivity": null, "refractive_index": 2.05, "principal_refractive_indices": [2.054, 2.054, 2.054], "birefringence": 0.0, "reflectance_below_the_gap": 0.119, "electronic_polarisability_Å3_per_formula_unit": 20.1, "static_permittivity_tensor": null, "electronic_permittivity_tensor": [[4.22, 0, 0], [0, 4.22, 0], [0, 0, 4.22]], "born_charges_e": [{"site": "Zr", "mean": 5.15, "tensor": [[4.8, 0, 0], [0, 5.33, 0], [0, 0, 5.33]]}, {"site": "Sn", "mean": 3.68}, {"site": "O", "mean": -2.42, "tensor": [[-2.42, -0.17, -0.17], [-0.17, -2.42, -0.17], [-0.17, -0.17, -2.42]]}, {"site": "F", "mean": -1.58, "tensor": [[-1.08, 0, 0], [0, -1.83, 0.97], [0, 0.97, -1.83]]}], "infrared_active_frequencies_cm-1": [34, 203, 303, 329, 368, 453, 610], "permittivity_that_each_adds": null, "other_optical_frequencies_cm-1": [-22, 123, 149, 174, 178, 185, 198, 220, 222, 222, 293, 309, 328, 349, 363, 370, 380, 383, 404, 425, 428, 431, 531, 537, 560, 660], "highest_polar_longitudinal_frequency_cm-1": 638}, "ground_state": {"method": "r²SCAN", "program": "dft", "energy_above_hull_meV_per_atom": 0, "magnetic_order": "none"}, "notes_on_the_results": {"notes": ["The static permittivity is too unsure to count as a result. A vibration at Γ is imaginary, at 22i cm⁻¹, so in r²SCAN the crystal would distort, unless zero-point motion or heat holds it. The ions' response holds only at a minimum. Moving the atoms along the vibration at 22i cm⁻¹ would lower the space group to R-3m or Immm, or further, depending on how its components are combined. As calculated, the static permittivity would be 92.1.", "The lowest optical vibration's kinetic energy is 95% Sn, and the highest one's 86% O and 13% F.", "The structure's symmetry forbids piezoelectricity."], "on_the_method": {"known_error": "In our tests against measurements, in r²SCAN, electronic permittivities under 5, in transition metals' compounds, were typically 10% off (4 crystals)."}}, "run_times": {"this_property": ["r²SCAN DFPT Γ-point phonons, permittivity and Born charges with their ground state (28 atoms, 3×3×3 k-mesh, further k-points of its own for the field's response): 78 s on 16 vCPUs (Intel Xeon).", "r²SCAN DFPT Γ-point phonons with their ground state (28 atoms, 5×5×5 k-mesh): 3.5 min on 16 vCPUs (Intel Xeon).", "Together these used 76 vCPU-minutes."]}}